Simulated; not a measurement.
{"formula": "YFe2In", "space_group": "Pmma", "property": "magnetic ground state among collinear orders", "method": {"name": "r²SCAN", "program": "dft", "known_error": "On metals of V to Ni other than oxides and halides in our tests, it told rightly whether a magnet has a net moment or is an antiferromagnet in 82 of 96, made strong magnets' net moments 14% too large on average, and gave moments to 13 of 22 that have no magnetic order. Its competing phases and elements may have used any of our builds. Put on one zero, their energies agreed within 0.13 meV per atom in nine of ten, but about one magnetic run in fifty ended in another state."}, "notes": ["The moments are spins alone, and a site's is that within a sphere whose radius is about 0.4 of its atom's shortest bond.", "A label such as Fe1 counts that element's sites, in the structure's order.", "Moments that are too large can reverse the polarisation's sign, as they do in iron.", "r²SCAN puts the magnetic metals Cr, Fe and Co too low in energy beside many of their compounds, so one that has been made can seem unstable, most of all where that element is among its competing phases.", "In our tests r²SCAN made most magnetic metals' net moments too large, a few by over half. A weak moment can be several times too large, and even a large one may not be real."], "caution": "Some of these results are doubtful; see the notes after them.", "structure": {"cell": {"a": 5.081, "b": 4.051, "c": 7.317}, "sites": [["Y", "2e", 0.25, 0, 0.2988], ["Fe", "2b", 0, 0.5, 0], ["Fe", "2e", 0.25, 0, 0.9157], ["In", "2f", 0.25, 0.5, 0.6563]], "relaxed_in": "r²SCAN", "starting_structure": "a calculated one from the Open Quantum Materials Database"}, "values": {"magnetic_order": "ferromagnetic", "kind_of_order_is_decided_in_this_method": false, "net_moment_μB_per_formula_unit": 4.51, "magnetisation_T": 0.7, "site_moments_μB": {"Y": -0.17, "Fe1": 2.61, "Fe2": 2.65, "In": -0.05}, "spin_polarisation_at_fermi_level_percent": -21, "list_of_orders": [{"order": "parallel spins", "energy_meV_per_magnetic_atom": 0}, {"order": "spins opposed in none of the Fe1–Fe2 pairs at 2.47 Å, none of the Fe2–Fe2 pairs at 2.82 Å and all at 6.59 Å", "energy_meV_per_magnetic_atom": 2.5}, {"order": "spins opposed in 1/4 of the Fe1–Fe2 pairs at 2.47 Å, half of the Fe2–Fe2 pairs at 2.82 Å and half at 6.59 Å", "energy_meV_per_magnetic_atom": 148}, {"order": "spins opposed in all of the Fe1–Fe2 pairs at 2.47 Å, none of the Fe2–Fe2 pairs at 2.82 Å and all at 6.59 Å", "energy_meV_per_magnetic_atom": 408}]}, "ground_state": {"method": "r²SCAN", "program": "dft", "energy_above_hull_meV_per_atom": 82}, "notes_on_the_results": {"notes": ["By their coarse meshes of k-points, the list's energies can be several meV off.", "The polarisation is averaged over about 0.1 eV, and is negative since it favours the minority spin.", "The magnetic order is undecided, since the lowest states are too close to rank with confidence. One of them has opposed spins and no net moment, and the values are for another.", "This is the lowest state found from 20 collinear starts. The list's distances and energies, per Fe, are from rougher runs with fewer k-points, on the structure relaxed from parallel spins. With the two compared states relaxed and with the full k-points, the best other state lies 0.5 meV per Fe higher. The list leaves out further states, from +162 up."]}}